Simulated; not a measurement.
{"formula": "Cs3NaCe3Te8", "space_group": "R-3m", "property": "electric field gradients and quadrupole couplings", "method": {"name": "r²SCAN+rVV10", "program": "dft", "known_error": "In our tests on 74 crystals, 83 quadrupole couplings of various elements lay typically 10% from the measured ones, and within 25% four times in five, though small ones can be far off."}, "notes": ["The gradients are for atoms at rest. Vzz is the tensor's principal value of largest size. A coupling is the size of eQVzz/h, for the isotope's tabulated quadrupole moment Q (Stone, IAEA, INDC(NDS)-0833, 2021). A site's number counts its element's sites in the structure's order.", "Spin–orbit coupling is left out, which can move the gradients at and beside Ce and Te. In our tests it moved some heavy elements' by next to nothing, and Bi's in Bi₂Se₃ by over half.", "The remaining notes are on the crystal's structure and ground state.", "r²SCAN leaves the 4f electron of trivalent Ce at the Fermi level, which can make an insulator a metal. A partly filled 4f shell has several states in r²SCAN, and a calculation can end in one that is up to 0.1 eV per atom above the lowest.", "With spin–orbit coupling a gap in r²SCAN+rVV10 is usually too narrow, so it needn't be nearer the real one than the gap without."], "caution": "Some of these results are doubtful; see the notes after them.", "structure": {"cell": {"a": 9.097, "c": 26.503}, "sites": [["Cs", "9d", 0.5, 0, 0.5], ["Na", "3a", 0, 0, 0], ["Ce", "9e", 0.5, 0, 0], ["Te", "6c", 0, 0, 0.2688], ["Te", "18h", 0.1565, 0.8435, 0.6028]], "relaxed_in": "r²SCAN+rVV10", "starting_structure": "a calculated one from the Alexandria database"}, "values": {"sites": {"Cs": {"Vzz_1e21_V_per_m2": -7.99, "asymmetry": 0.8, "isotope": "133Cs", "quadrupole_coupling_size_MHz": 0.662, "highest_NQR_line_MHz": 0.132}, "Na": {"Vzz_1e21_V_per_m2": 0.173, "asymmetry": 0.0, "Vzz_axis": "along c", "isotope": "23Na", "quadrupole_coupling_size_MHz": 0.434, "highest_NQR_line_MHz": 0.217}, "Ce": {"Vzz_1e21_V_per_m2": null}, "Te1": {"Vzz_1e21_V_per_m2": -0.59, "asymmetry": 0.0}, "Te2": {"Vzz_1e21_V_per_m2": -2.48, "asymmetry": 0.41}}}, "ground_state": {"method": "r²SCAN+rVV10", "program": "dft", "energy_above_hull_meV_per_atom": 128, "magnetic_order": "none"}, "notes_on_the_results": {"notes": ["In 10²¹ V/m², Vzz comes out as +8.53 (asymmetry 0.33) at Ce. That isn't given as a value, since the f shell may be partly filled, and this calculation can't be relied on for which of its orbitals are filled.", "Where the asymmetry is near 1, Vzz's sign and axis say little.", "The remaining notes are on the crystal's structure and ground state.", "In r²SCAN+rVV10, a gap as narrow as this crystal's is often half the real one, or less.", "Its Ce comes out tetravalent, with no moment, which is doubtful in a compound without N, O, F or Cl: in our tests Ce was trivalent in all 30 such compounds that had a gap and a measured structure, though most of their formulas ask for that. So the real crystal, if it exists, may have moments on Ce, and then a narrower gap or none, whatever the method's usual error."]}, "run_times": {"this_property": ["r²SCAN+rVV10 single point with electric field gradients (15 atoms, 4×4×4 k-mesh): 1.9 min on 4 vCPUs (Intel Xeon)."]}}